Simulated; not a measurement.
{"defect": "interstitial O", "place": "0.4 Å into the amorphous SiO₂ from interface 2, the C face, (000-1), of 4H-SiC under SiO₂", "stack": "SiO₂ on the polar faces of 4H-SiC", "series": ["interstitial O in a stack of SiO₂ on the polar faces of 4H-SiC, by its depth at interface 2, the C face, (000-1), of 4H-SiC under SiO₂"], "model": "The clean cell has 282 atoms and is 11.1 × 11.1 Å in the plane. It repeats 15 Å of 4H-SiC and 11 Å of amorphous SiO₂, with no vacuum. In the plane the 4H-SiC has r²SCAN's lattice constant (a = 3.078 Å). The film is one small, fully bonded network of about 2.2 g/cm³, which stands in for the glass. Interface 1 has 11 Si–O bonds to the film, with one C adatom on three Si. Interface 2 has eight C–Si and three C–O bonds to the film. The cell is one of 48 networks that were annealed by switching bonds under a model of springs, with eight H atoms on chosen sorts of site. The learned potential PET-MAD relaxed the lowest, and r²SCAN chose among eight for a low energy, a clean gap, a small field in the channel and a usual density. The cell was aged until 47 anneals and pushes with PET-MAD proposed nothing that r²SCAN put 0.01 eV lower. r²SCAN then relaxed its atoms and its period. A real interface has many local structures, and this is only one.", "method": "Plane-wave PAW DFT in our DFT code, with waves that fade out about a cutoff of 510 eV and end at 561, the one k-point (¼, ¼, ¼) and 0.01 eV of Gaussian smearing. The meta-GGA r²SCAN and the screened hybrid HSE06 each relaxed all the atoms, at a fixed lattice. The learned potential PET-MAD, which knows no charge, relaxed 76 starts near this site and proposed 22 forms. Rough neutral single points, and then the relaxed states' orbitals, suggested which charges could be stable with the Fermi level between about -1.6 and 4.7 eV on HSE06's scale below. No charge past ±4 was tried, nor past ±2 in a cell that differs from the clean one only by an O atom or an added H. r²SCAN relaxed the likeliest forms, and some that were built by rule, with the charge +2, +1, 0, −1 or −2. In each charge that it held, it also relaxed any new form among the lowest two that another learned potential found from those forms and 32 or more distortions. That search had two rounds, whose starts and forms are counted together, repeats included. The second had more and other distortions, and handed up to twice as many forms to r²SCAN. HSE06 relaxed the lowest of them and further starts, with the charge +2, +1, 0, −1 or −2. Each charge's lowest state was then solved again, in every functional, with a free spin and a search for lower electronic states. A charge counts only if it stays at the defect. Its periodic images are removed by this study's own solution of Komsa and Pasquarello's model, with a Gaussian charge and a fitted dipole between layers of calculated permittivity, lined up at the far atoms. As a check, HSE06 relaxed each state again in a cell of twice the area, without that search. A layer's band edges are calculated apart, in the same functional on a k-mesh, and lined up by the potential at its inner atoms. They are the bulk material's, and lack a thin layer's confinement, though a monolayer's are those of the lone sheet. A crystal's have r²SCAN's shift from spin–orbit coupling, which nothing else has, and a glass's lie in the tails of its bands. No energy has vibrations or temperature.", "known_errors": "Against 10 measured levels of dangling bonds at Si and SiC under SiO₂, HSE06 was 0.58 eV off on average (28% of the gap). That failed our check, as it did no better between like cases than predicting no change. On Si its +1/0 levels were on average 0.31 eV too low (28%), and its 0/−1 levels 0.13 eV too high (12%). On SiC those of a C adatom over a second-layer C, which may not be the measured centre, were 2.01 eV too high (62%). On the hollow site, which was tried afterwards, its +1/0 level was 0.43 eV too low (13%), and its 0/−1 level 0.92 eV too high (28%). Against 46 measured levels of main-group defects in bulk crystals, placed in the middle of such stacks' channels, HSE06 gave a value for 43, and was 0.13 eV off on average (7% of the gap). That missed our marks, but beat predicting no change between like cases. Against 24 measured levels of transition metals placed likewise, HSE06 was 0.18 eV off on average (13% of the gap). That passed our check. Against 9 measured levels in insulators, which are less surely assigned, HSE06 gave a value for 7, and was 0.54 eV off on average (8% of the insulator's calculated gap), mostly too low. That missed our marks, but beat predicting no change between like cases. Against 36 measured valence offsets at insulators, HSE06 was 0.73 eV off on average (36% of their size), mostly too low. That missed our marks, but beat predicting no change between like cases. HSE06's isotropic hyperfine couplings were a median of 22% from 9 measured ones. That missed our marks, but beat predicting no change between like cases. This stack's HSE06 barrier for holes from 4H-SiC into amorphous SiO₂, at its (0001) face, is 0.64 eV (23%) under the median of 4 laboratories' measurements, which span 1.1 eV. This stack's HSE06 barrier for electrons from the valence edge of 4H-SiC into amorphous SiO₂, at its (0001) face, is 0.72 eV (12%) under one laboratory's measurement. A 4×4 k-mesh moved r²SCAN's formation energies of seven defects by up to 0.03 eV (about 1%) in a stack on Si that is 12 Å wide, and a Si vacancy's by 0.18 eV (about 5%) in one of 11 Å. The search for forms had one round unless the method says two, and it can miss a lower one, above all in a glass. After one round, a harder search put some charge over 0.1 eV lower in r²SCAN in 18 of 70 random defects, by 0.55 eV on average (19% of those formation energies) and up to 1.3. After two, a third round did so in 8 of 50 others, by 0.47 eV on average (23% of those formation energies) and up to 1.0. A state with fewer than two unpaired electrons had our DFT code's light search for lower electronic states, and its standard one lowered none of 180 such states. In 139 defects, VASP's r²SCAN levels on the same structures differed by 0.02 eV on average (0.8% of the first layer's HSE06 gap).", "notes": ["The defect may have further levels in its own layer's wider gap, since a charge whose orbital lies in the bands of 4H-SiC can't be kept on it here.", "At a level outside the gap of 4H-SiC, one of the two charges would in time give its carrier to those bands. It stays at the defect here, since this thin cell's gap is wider or its own atoms hold it."], "conventions": "Edges, levels and orbitals count from each functional's own valence edge of 4H-SiC, where that layer comes nearest to the defect. A formation energy has the Fermi level there, and exchanges atoms with O₂ molecules. Atoms keep their numbers in the clean stack. The near atoms' places count from the defect's centre, with z across the layers. Each is at its periodic image nearest that, so a bond may cross the cell's edge. An IAO charge is an atom's charge in our DFT code's intrinsic atomic orbitals. A distortion includes any shift of whole layers against each other, which so small a cell can exaggerate.", "band_edges_eV": {"HSE06": {"4H-SiC": {"valence": 0.0, "conduction": 3.13}, "amorphous SiO₂": {"valence": -2.33, "conduction": 5.14}}, "HISS": {"4H-SiC": {"valence": 0.0, "conduction": 3.67}, "amorphous SiO₂": {"valence": -2.65, "conduction": 5.9}}, "TASK": {"4H-SiC": {"valence": 0.0, "conduction": 2.96}, "amorphous SiO₂": {"valence": -2.09, "conduction": 6.41}}, "r²SCAN": {"4H-SiC": {"valence": 0.0, "conduction": 2.6}, "amorphous SiO₂": {"valence": -1.9, "conduction": 4.47}}, "G₀W₀ from HSE06, in the bulk crystal, on HSE06's scale, with no like correction to the defect's levels": {"known_error": "G₀W₀'s edges aren't shown to be better than the hybrids'. It has no vertex terms or vibrations, its gap of Si is 1.41 eV, or 26% over the 1.12 measured at room temperature, and a start from r²SCAN made seven crystals' gaps 6 to 15% narrower.", "4H-SiC": {"valence": -0.68, "conduction": 3.01}}}, "lowest held charges as the Fermi level rises through the gap of 4H-SiC": {"HSE06": ["0"], "HISS": ["0"], "TASK": ["0", "−2"], "r²SCAN": ["0"]}, "charge_transition_levels": [{"charges": "+1/0", "eV": {"HSE06": -1.11, "HISS": -1.03, "TASK": -1.7, "r²SCAN": -1.33}, "against 4H-SiC": {"under the valence edge": ["HSE06", "HISS", "TASK", "r²SCAN"]}, "in_HSE06": {"both_charges_can_be_the_lowest": true, "mass_weighted_distortion_angstrom_root_u": 15.3, "note": "The two charges differ in their bonds, so the distortion and any relaxation energy include that rebonding, which may have a barrier.", "from the edges of 4H-SiC, eV": {"over_valence": -1.11, "under_conduction": 4.24}, "from the edges of amorphous SiO₂, eV": {"over_valence": 1.22, "under_conduction": 6.25}, "at the fixed atoms of charge +1": {"vertical_level_eV": 0.76, "relaxation_energy_eV": 1.87}, "eV in a cell of twice the area": -1.04}}, {"charges": "0/−1", "eV": {"HSE06": 3.75, "HISS": 4.13, "TASK": 3.06, "r²SCAN": 3.12}, "against 4H-SiC": {"over the conduction edge": ["HSE06", "HISS", "TASK", "r²SCAN"]}, "in_HSE06": {"both_charges_can_be_the_lowest": false, "mass_weighted_distortion_angstrom_root_u": 7.4, "note": "The two charges differ in their bonds, so the distortion and any relaxation energy include that rebonding, which may have a barrier.", "from the edges of 4H-SiC, eV": {"over_valence": 3.75, "under_conduction": -0.61}, "from the edges of amorphous SiO₂, eV": {"over_valence": 6.08, "under_conduction": 1.39}, "at the fixed atoms of charge −1": {"vertical_level_eV": 0.76, "relaxation_energy_eV": 2.99}, "eV in a cell of twice the area": 3.74}}, {"charges": "0/−2", "eV": {"HSE06": 3.24, "HISS": 3.69, "TASK": 2.89, "r²SCAN": 2.75}, "against 4H-SiC": {"over the conduction edge": ["HSE06", "HISS", "r²SCAN"], "in the gap": ["TASK"]}, "in_HSE06": {"both_charges_can_be_the_lowest": true, "mass_weighted_distortion_angstrom_root_u": 9.4, "note": "The two charges differ in their bonds, so the distortion and any relaxation energy include that rebonding, which may have a barrier.", "from the edges of 4H-SiC, eV": {"over_valence": 3.24, "under_conduction": -0.11}, "from the edges of amorphous SiO₂, eV": {"over_valence": 5.57, "under_conduction": 1.9}, "eV in a cell of twice the area": 3.25}}, {"charges": "−1/−2", "eV": {"HSE06": 2.73, "HISS": 3.25, "TASK": 2.71, "r²SCAN": 2.38}, "against 4H-SiC": {"in the gap": ["HSE06", "HISS", "TASK", "r²SCAN"]}, "in_HSE06": {"both_charges_can_be_the_lowest": false, "mass_weighted_distortion_angstrom_root_u": 6.4, "note": "The two charges differ in their bonds, so the distortion and any relaxation energy include that rebonding, which may have a barrier.", "from the edges of 4H-SiC, eV": {"over_valence": 2.73, "under_conduction": 0.4}, "from the edges of amorphous SiO₂, eV": {"over_valence": 5.06, "under_conduction": 2.41}, "at the fixed atoms of charge −1": {"vertical_level_eV": 3.74, "relaxation_energy_eV": 1.01}, "at the fixed atoms of charge −2": {"vertical_level_eV": 0.58, "relaxation_energy_eV": 2.16}, "eV in a cell of twice the area": 2.75}}], "U = E(q+1) + E(q−1) − 2E(q), in eV, by q": {"0": {"HSE06": 4.85, "HISS": 5.16, "TASK": 4.76, "r²SCAN": 4.45}, "−1": {"HSE06": -1.02, "HISS": -0.89, "TASK": -0.35, "r²SCAN": -0.74}}, "charge_states": [{"charge": "+1", "formation_energy_eV": {"HSE06": -0.08, "HISS": -0.37, "r²SCAN": 0.07}, "in_HSE06": {"net_spin_moment_mu_B": 1, "atoms": [{"atom": "O283", "bonds_angstrom": {"C12": 1.321, "Si26": 1.668}, "bond_angles_degrees": [128.7], "iao_charge": -0.49}, {"atom": "C12", "bonds_angstrom": {"H186": 1.085, "O283": 1.321, "Si27": 1.889, "Si29": 1.954}, "bond_angles_degrees": [99.8, 103.4, 108.0, 109.6, 116.9, 117.4], "iao_charge": -0.36, "iao_charge_in_the_clean_stack": -1.0}, {"atom": "Si26", "bonds_angstrom": {"O283": 1.668, "C10": 1.834, "C41": 1.859, "C8": 1.862}, "bond_angles_degrees": [90.7, 96.6, 113.2, 115.0, 117.8, 120.5], "iao_charge": 1.24, "iao_charge_in_the_clean_stack": 1.07}], "new_bonds_angstrom": {"C12–O283": 1.32, "Si26–O283": 1.67}, "broken_bonds_angstrom": {"C12–Si26": 2.7}, "largest_move_of_a_host_atom_angstrom": {"within 5 Å": 1.05, "beyond": 0.12}, "hirshfeld_spins": {"O283": 0.23, "C12": 0.21, "C6": 0.11, "Si29": 0.07}, "hyperfine_couplings_MHz": [{"atom": "O283", "isotope": "O-17", "isotropic": -26.5, "principal_values": [-115.2, 17.6, 18.3]}, {"atom": "C12", "isotope": "C-13", "isotropic": 4.8, "principal_values": [-25.3, -23.8, 63.4]}, {"atom": "C6", "isotope": "C-13", "isotropic": 26.6, "principal_values": [10.1, 11.1, 58.5]}, {"atom": "Si29", "isotope": "Si-29", "isotropic": 23.9, "principal_values": [-10.4, 39.3, 42.8]}], "localised_orbitals": [{"eV": 0.41, "spin": "down", "filling": 0.0, "share_on_the_near_atoms": 0.61, "largest_shares": {"O283": 0.2, "C12": 0.19, "C6": 0.11, "Si29": 0.08}}], "included_correction_for_periodic_images_eV": 0.09, "near_atoms_angstrom": {"Si213": [-0.58, 0.36, -0.85], "C5": [-0.53, 0.47, 1.06], "H186": [0.6, -1.52, -0.01], "O263": [0.62, -0.25, -1.72], "C12": [0.39, -2.02, 0.94], "Si22": [1.15, 0.95, 1.78], "O266": [-1.99, -0.33, -1.21], "Si27": [-1.03, -1.15, 1.82], "O255": [-0.62, 1.83, -1.41], "C6": [2.55, -0.14, 1.14], "O258": [2.84, 0.27, -0.21], "Si19": [-1.84, 1.68, 1.66], "H184": [1.62, 2.62, 0.09], "Si206": [-2.69, -1.68, -0.67], "O233": [1.97, -2.3, -1.36], "Si29": [2.16, -1.91, 1.76], "O283": [0.25, -3.31, 0.69], "Si26": [-0.21, -4.52, 1.74], "C8": [-1.91, -4.78, 1.04], "C41": [-0.14, -4.26, 3.58], "C10": [0.72, 5.5, 1.12]}}, "change of HSE06's formation energy in a cell of twice the area, eV": -0.06, "higher_forms_without_the_electronic_search": {"r²SCAN": [{"eV_higher": 0.08, "net_spin_moment_mu_B": 1, "new_bonds_angstrom": {"C8–O283": 1.38, "Si20–O283": 1.62}, "broken_bonds_angstrom": {"C8–Si20": 2.74}}, {"eV_higher": 0.24, "net_spin_moment_mu_B": 1, "new_bonds_angstrom": {"C12–O283": 1.36, "Si27–O283": 1.65}, "broken_bonds_angstrom": {"C12–Si27": 2.65}}]}}, {"charge": "0", "formation_energy_eV": {"HSE06": -1.18, "HISS": -1.39, "r²SCAN": -1.26}, "in_HSE06": {"net_spin_moment_mu_B": 0, "atoms": [{"atom": "O283", "bonds_angstrom": {"C5": 1.439, "Si213": 1.598}, "bond_angles_degrees": [128.9], "iao_charge": -0.68}, {"atom": "C5", "bonds_angstrom": {"O283": 1.439, "Si27": 1.866, "Si22": 1.867, "Si19": 1.897}, "bond_angles_degrees": [93.5, 97.5, 111.0, 111.1, 115.3, 127.4], "iao_charge": -0.6, "iao_charge_in_the_clean_stack": -1.09}, {"atom": "Si213", "bonds_angstrom": {"O255": 1.574, "O263": 1.591, "O283": 1.598, "O266": 1.622}, "bond_angles_degrees": [105.9, 106.1, 106.6, 107.3, 109.5, 120.8], "iao_charge": 1.83, "iao_charge_in_the_clean_stack": 1.67}], "new_bonds_angstrom": {"C5–O283": 1.44, "Si213–O283": 1.6}, "broken_bonds_angstrom": {"C5–Si213": 2.74}, "largest_move_of_a_host_atom_angstrom": {"within 5 Å": 0.76, "beyond": 0.2}, "included_correction_for_periodic_images_eV": 0.0, "near_atoms_angstrom": {"O283": [0.0, 0.0, 0.0], "C5": [-0.51, 0.39, 1.29], "Si213": [-0.58, 0.33, -1.45], "Si22": [1.16, 0.97, 1.89], "H186": [0.19, -2.44, 0.15], "Si27": [-1.02, -1.3, 1.88], "O263": [0.51, -0.16, -2.49], "O255": [-0.66, 1.9, -1.58], "O266": [-2.09, -0.29, -1.47], "C6": [2.49, -0.16, 1.18], "C12": [0.25, -2.49, 1.24], "O258": [2.77, 0.32, -0.2], "Si19": [-1.85, 1.68, 1.65], "H184": [1.58, 2.59, 0.13], "O233": [1.86, -2.13, -1.32], "Si206": [-2.73, -1.58, -0.72], "Si29": [1.97, -1.96, 1.72]}}, "change of HSE06's formation energy in a cell of twice the area, eV": 0.01, "higher_forms_without_the_electronic_search": {"r²SCAN": [{"eV_higher": 0.32, "net_spin_moment_mu_B": 0, "new_bonds_angstrom": {"C8–O283": 1.45, "Si209–O283": 1.62}, "broken_bonds_angstrom": {"C8–Si209": 2.77}}, {"eV_higher": 1.34, "net_spin_moment_mu_B": 0, "new_bonds_angstrom": {"C12–O283": 1.39, "Si26–O283": 1.63}, "broken_bonds_angstrom": {"C12–Si26": 2.65}}, {"eV_higher": 2.26, "net_spin_moment_mu_B": 0, "new_bonds_angstrom": {"C8–O283": 1.44, "Si21–O283": 2.01, "Si26–O283": 1.59}, "broken_bonds_angstrom": {"C8–Si26": 2.85}}]}}, {"charge": "−1", "formation_energy_eV": {"HSE06": 2.57, "HISS": 2.74, "r²SCAN": 1.86}, "in_HSE06": {"net_spin_moment_mu_B": 1, "atoms": [{"atom": "O283", "bonds_angstrom": {"Si213": 1.611, "Si206": 1.854, "Si27": 2.054}, "bond_angles_degrees": [94.2, 97.7, 146.6], "iao_charge": -0.92}, {"atom": "C5", "bonds_angstrom": {"Si22": 1.803, "Si19": 1.805, "Si27": 1.828}, "bond_angles_degrees": [117.4, 117.9, 119.7], "iao_charge": -0.86, "iao_charge_in_the_clean_stack": -1.09}, {"atom": "Si213", "bonds_angstrom": {"O255": 1.603, "O283": 1.611, "O263": 1.617, "O266": 1.636}, "bond_angles_degrees": [89.4, 102.1, 111.5, 115.0, 115.8, 123.4], "iao_charge": 1.79, "iao_charge_in_the_clean_stack": 1.67}], "new_bonds_angstrom": {"Si27–O283": 2.05, "Si206–O283": 1.85, "Si213–O283": 1.61}, "broken_bonds_angstrom": {"C5–Si213": 3.11}, "largest_move_of_a_host_atom_angstrom": {"within 5 Å": 0.86, "beyond": 0.18}, "hirshfeld_spins": {"C5": 0.57}, "hyperfine_couplings_MHz": [{"atom": "C5", "isotope": "C-13", "isotropic": 90.6, "principal_values": [22.5, 22.6, 226.6]}, {"atom": "O283", "isotope": "O-17", "isotropic": -37.3, "principal_values": [-58.8, -26.5, -26.4]}, {"atom": "C34", "isotope": "C-13", "isotropic": 30.2, "principal_values": [25.8, 26.1, 38.7]}, {"atom": "Si19", "isotope": "Si-29", "isotropic": 36.1, "principal_values": [34.9, 35.4, 38.0]}], "localised_orbitals": [{"eV": 0.99, "spin": "up", "filling": 1.0, "share_on_the_near_atoms": 0.65, "largest_shares": {"C5": 0.49}}, {"eV": 3.74, "spin": "down", "filling": 0.0, "share_on_the_near_atoms": 0.63, "largest_shares": {"C5": 0.47}}], "included_correction_for_periodic_images_eV": 0.11, "near_atoms_angstrom": {"O283": [-0.84, -0.91, -0.37], "C5": [-0.55, 0.54, 1.52], "Si213": [-0.74, 0.17, -1.56], "O255": [-0.52, 1.68, -1.08], "Si27": [-1.0, -1.23, 1.65], "Si22": [1.15, 1.01, 1.86], "O263": [0.57, -0.09, -2.48], "H186": [0.31, -2.55, 0.17], "C6": [2.47, -0.14, 1.18], "O258": [2.72, 0.36, -0.2], "C12": [0.3, -2.52, 1.26], "O266": [-2.26, -0.22, -2.03], "Si206": [-2.56, -1.46, -0.83], "H184": [1.6, 2.65, 0.14], "Si19": [-1.88, 1.75, 1.75], "O233": [1.9, -2.11, -1.32], "Si29": [1.98, -1.96, 1.73]}}, "change of HSE06's formation energy in a cell of twice the area, eV": 0.0, "higher_forms_without_the_electronic_search": {"HSE06": [{"eV_higher": 0.04, "net_spin_moment_mu_B": 1, "new_bonds_angstrom": {"Si27–O283": 1.83, "Si213–O283": 1.58}, "broken_bonds_angstrom": {"C5–Si213": 3.02}}], "r²SCAN": [{"eV_higher": 1.37, "net_spin_moment_mu_B": 1, "new_bonds_angstrom": {"Si206–O283": 1.86, "Si213–O283": 1.75}}]}}, {"charge": "−2", "formation_energy_eV": {"HSE06": 5.3, "HISS": 5.99, "r²SCAN": 4.24}, "in_HSE06": {"net_spin_moment_mu_B": 0, "atoms": [{"atom": "O283", "bonds_angstrom": {"Si213": 1.718, "Si206": 1.79, "Si27": 1.908}, "bond_angles_degrees": [95.5, 97.5, 103.2], "iao_charge": -0.94}], "new_bonds_angstrom": {"Si27–O283": 1.91, "Si206–O283": 1.79, "Si213–O283": 1.72}, "largest_move_of_a_host_atom_angstrom": {"within 5 Å": 0.54, "beyond": 0.12}, "included_correction_for_periodic_images_eV": 0.49, "near_atoms_angstrom": {"Si213": [-0.63, 0.24, -0.91], "C5": [-0.53, 0.51, 1.09], "O283": [-0.81, -1.4, -0.43], "O263": [0.58, -0.09, -2.05], "Si27": [-0.95, -1.28, 1.47], "O255": [-0.39, 1.85, -1.23], "Si22": [1.1, 0.98, 1.77], "O266": [-2.24, 0.05, -1.41], "H186": [0.46, -2.67, 0.24], "C6": [2.48, -0.16, 1.2], "O258": [2.74, 0.32, -0.18], "C12": [0.38, -2.58, 1.32], "Si19": [-1.82, 1.69, 1.66], "Si206": [-2.56, -1.48, -0.78], "H184": [1.59, 2.66, 0.12], "O233": [1.94, -2.15, -1.25], "Si29": [2.03, -1.98, 1.76]}}, "change of HSE06's formation energy in a cell of twice the area, eV": 0.02, "higher_forms_without_the_electronic_search": {"r²SCAN": [{"eV_higher": 0.08, "net_spin_moment_mu_B": 0, "new_bonds_angstrom": {"Si206–O283": 1.74, "Si213–O283": 1.69}}]}}], "to_add_to_HSE06's_formation_energies_eV": {"with O from amorphous SiO₂ that is in equilibrium with the element Si": 4.29}, "charges_tried_and_not_held": {"HSE06": {"+2": "a hole lay in the stack's own filled states, wholly or in part"}, "r²SCAN": {"+2": "a hole lay in the stack's own filled states, wholly or in part"}}, "agreement_of_the_functionals": {"formation_energies_of_one_sign": "3 of 4"}, "run_times": ["r²SCAN relaxation in our DFT code, 26 runs (282 to 283 atoms): 48 to 821 s each on 16 vCPUs (AMD EPYC, AMD EPYC 9755, Intel Xeon, Intel Xeon 6975P-C).", "search of the defect's forms with the learned potential PET-MAD, 2 runs (283 atoms): 386 to 531 s each on 16 vCPUs (Intel Xeon).", "r²SCAN single point with a search for lower states in our DFT code, 5 runs (282 to 283 atoms): 100 to 509 s each on 16 vCPUs (AMD EPYC, Intel Xeon).", "r²SCAN rough single points on the proposed forms in our DFT code, 5 runs (283 atoms): 67 to 97 s each on 16 vCPUs (AMD EPYC, Intel Xeon 6975P-C).", "relaxations with a learned potential, and not DFT, 8 runs (283 atoms): 8 to 22 s each on one shared H100.", "HSE06 relaxation in our DFT code, 7 runs (282 to 283 atoms): 221 to 922 s each on 16 vCPUs (AMD EPYC).", "HSE06 single point with a search for lower states in our DFT code (282 atoms): 29 s on one H200.", "HSE06 single point with a search for lower states in our DFT code, 8 runs (283 atoms): 422 to 1,025 s each on 32 vCPUs (AMD EPYC, AMD EPYC 9755, Intel Xeon).", "HISS single point with a search for lower states in our DFT code, 4 runs (283 atoms): 546 to 755 s each on 32 vCPUs (AMD EPYC, Intel Xeon).", "HISS single point with a search for lower states in our DFT code (282 atoms): 53 s on one H200.", "TASK single point with a search for lower states in our DFT code, 5 runs (282 to 283 atoms): 84 to 284 s each on 16 vCPUs (AMD EPYC, AMD EPYC 9755).", "HSE06 relaxation in our DFT code (564 atoms): 32 s on one H200.", "HSE06 relaxation in our DFT code, 4 runs (565 atoms): 29 to 66 s each on one H100."]}